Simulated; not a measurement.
{"property": "adsorption energy", "adsorbate": "H", "adsorbate_name": "hydrogen atom", "adsorbate_formula": "H", "surface": "bare TaC(100)", "series": ["Adsorption of single atoms on bare TaC(100), changing the element", "Adsorption of H on the bare (100) faces of cubic nitrides and carbides, changing the compound"], "definition": "The energy of the slab with one adsorbate, less those of the relaxed clean slab and the free adsorbate, so that a negative one means binding. It has no zero-point, thermal or spin–orbit term.", "method": "Plane-wave PAW DFT, with a dipole correction and Gaussian smearing of 0.2 eV, extrapolated to none. r²SCAN+rVV10 relaxed the slabs at a cutoff of 570 eV with a shifted 3×3 mesh, and their energies are single points with a shifted 4×4 mesh. rev-vdW-DF2, vdW-DF2 and RPBE each relaxed the lowest structure and its references again, with no search of its own (so a looser form may be lower in it) and with the slab scaled to its own lattice, at 510 eV (570 for vdW-DF2). The free adsorbate is in a box, at Γ with 0.01 eV of smearing. The DFT code's cutoffs are the middle of a smooth edge, and its single points have its search for lower electronic states. The slab's runs have no spin, and that with the adsorbate was tested for a magnetic state.", "slab": "The slab was cut from the bulk crystal, with 4 atomic layers. The lowest 2 are held at the bulk's places. Its cell has 52 Ta and 52 C, and one adsorbate on one side, which is 0.78 per nm².", "search": "The learned potential PET-MAD with D3 and another learned potential proposed poses from 128 starts and 8 further moves. DFT took a few steps in 8 trials, and went on to relax 3. The search didn't look for reactions with the surface or for sites beneath it, which may lie lower. Starts were put in contact, so a barrier may lie between the gas and a structure here.", "known_errors": "Against 5 measured energies of small molecules on RuO₂, IrO₂ and TiN, r²SCAN+rVV10 failed our check. It missed them by 0.47 eV on average (41% of their mean), mostly binding too strongly. The other methods' errors in the energies were 31% in rev-vdW-DF2, 17% in vdW-DF2 and 36% in RPBE. Against the RPA on its own structures, on Cu, Ru, Mo and TiN, r²SCAN+rVV10 bound molecules more strongly by 0.42 eV on average (44%, in 38 cases), and atoms and radicals by 0.45 eV (12%, in 17). rev-vdW-DF2 did so by 21% and 13%. In 70 random cases, two searches that were at least as thorough as this one differed by over 0.05 eV in five (by up to 1.2 eV, or about 50%), and in a sixth only one of them found a minimum with the molecule whole. So a lower structure is missed in a few per cent or more. In 25 cases, 1.3 to 2 times the area moved the energy by 0.02 eV on average (1%), and 0.19 at most. On ten metallic faces two more held layers moved CO's and O's energies by 0.06 eV on average (2%), and by 0.13 at most.", "adsorption_energy_eV": {"r²SCAN+rVV10": -2.48, "rev-vdW-DF2": -2.47, "vdW-DF2": -2.58, "RPBE": -2.24}, "agreement": "The 4 functionals agree on the sign. They span 0.34 eV, or 14% of r²SCAN+rVV10's value.", "the_same_from_half_of_H2_eV": {"r²SCAN+rVV10": -0.14, "rev-vdW-DF2": -0.04, "vdW-DF2": -0.14, "RPBE": 0.05}, "in_r²SCAN+rVV10": {"geometry": {"about": "A bond here is a distance within 0.4 Å of the sum of two covalent radii, or 0.3 Å with H.", "binding": "It is bonded to 1 Ta of the surface.", "bonds_to_the_surface": {"adsorbate H to surface Ta (which had 5 C among its neighbours)": {"ang": [1.81], "bond_index_ICOBI": [0.68]}}, "height_of_its_lowest_H_over_the_outermost_C_and_Ta_ang": 1.91, "largest_move_in_the_slab_but_for_H_ang": {"Ta": 0.19}, "shortest_distance_to_its_periodic_images_ang": 11.35}, "parts_of_the_energy_eV": {"straining_the_slab": 0.37, "joining_the_two_in_those_shapes": -2.85}, "rVV10's_term_within_the_whole_eV": -0.01, "bader_charges_e": {"net_on_the_adsorbate's_atoms": -0.48, "at_its_closest_bonds_before_and_after": {"surface Ta (which had 5 C among its neighbours)": [1.98, 2.09]}}, "work_function_clean_and_covered_eV": [3.62, 3.92], "d_band_centre_of_the_clean_site_from_the_fermi_level_eV": {"Ta": 0.38}, "moments_muB": {"free_adsorbate": 1.0, "clean_slab": 0.0, "slab_with_the_adsorbate": 0.0, "of_which_on_the_adsorbate_by_hirshfeld": 0.0}, "vibrations": {"about": "Harmonic and unscaled. The slab is fixed. Modes against the surface are rough, and those under 100 cm⁻¹ aren't listed.", "adsorbed_per_cm": [1707, 503, 502], "change_of_zero_point_energy_on_adsorption_eV": 0.17}, "other_relaxed_structures": [{"binding": "It is bonded to 1 C of the surface.", "closest_bonds": ["adsorbate H to surface C (which had bonds to 5 Ta), 1.12 Å"], "energy_from_the_same_zero_eV": -2.06}], "structure": {"about": "In Å, from the slab's nearest atom, with z along the outward normal.", "cell_ang": [[11.354, 0.0, 0.0], [0.0, 11.354, 0.0], [0.0, 0.0, 24.0]], "adsorbate": ["H 0.00 0.00 1.81"], "nearest_atoms_of_the_slab": ["Ta 0.00 0.00 0.00", "C 2.19 0.44 -0.03", "C 0.44 -2.20 -0.02", "C -0.44 2.20 -0.03", "C -2.20 -0.44 -0.03", "Ta 1.75 2.62 -0.18", "Ta 2.62 -1.75 -0.18", "Ta -2.62 1.75 -0.18", "Ta -1.75 -2.62 -0.18", "C 0.00 0.00 -2.28"]}}, "as_the_other_functionals_relaxed_it": {"rev-vdW-DF2": {"lattice_longer_by_percent": 0.2, "bond_from_its_H_to_Ta_ang": 1.82}, "vdW-DF2": {"lattice_longer_by_percent": 2.3, "bond_from_its_H_to_Ta_ang": 1.82}, "RPBE": {"lattice_longer_by_percent": 0.9, "bond_from_its_H_to_Ta_ang": 1.83}}, "orbital_levels_from_the_vacuum_eV": {"about": "An empty level within 1.2 eV of the vacuum is left out.", "r²SCAN+rVV10": {"free_adsorbate": {"highest_filled": -7.98}}}, "runs_below": "They are those on the slab with its adsorbate, and any that ran out of memory. The references' had like inputs, and are left out with their warnings. The first steps were stopped after six on purpose, which the DFT code can call a failure.", "run_times": ["run in the DFT code that needed more memory, 8 runs: 298 to 677 s each on 8 vCPUs (AMD EPYC, Intel Xeon).", "relaxations with a learned potential, and not DFT (105 atoms): 5 s on one shared H100.", "search for poses with the learned potential PET-MAD-S 1.6.0 and D3 (105 atoms): 354 s on 16 vCPUs (AMD EPYC).", "r²SCAN+rVV10 first steps from several poses in the DFT code, 2 runs (105 atoms): 1,478 to 1,921 s each on 16 vCPUs (AMD EPYC, Intel Xeon).", "r²SCAN+rVV10 relaxation (105 atoms): 225 s on 16 vCPUs (AMD EPYC).", "r²SCAN+rVV10 forces at displaced structures, for vibrations, in the DFT code (105 atoms): 891 s on 16 vCPUs (AMD EPYC).", "r²SCAN+rVV10 single point (105 atoms): 1,488 s on 32 vCPUs (Intel Xeon).", "r²SCAN+rVV10 single point (105 atoms): 965 s on 16 vCPUs (Intel Xeon).", "run in the DFT code that needed more memory: 706 s on 16 vCPUs (AMD EPYC).", "rev-vdW-DF2 relaxation (105 atoms): 586 s on 8 vCPUs (Intel Xeon).", "rev-vdW-DF2 single point (105 atoms): 195 s on 16 vCPUs (AMD EPYC).", "vdW-DF2 relaxation (105 atoms): 283 s on 16 vCPUs (AMD EPYC).", "vdW-DF2 single point (105 atoms): 160 s on 16 vCPUs (AMD EPYC).", "RPBE relaxation (105 atoms): 428 s on 8 vCPUs (AMD EPYC).", "RPBE single point (105 atoms): 248 s on 16 vCPUs (AMD EPYC)."]}